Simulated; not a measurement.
{"material": "amorphous Si₈₈Ti₁₂ oxide", "family": "silicate glasses and oxynitrides", "design": {"base": "Si", "second": "Ti", "second_percent": 12, "third": null, "third_percent": 0, "fourth": null, "fourth_percent": 0, "nitrogen": 0}, "nominal_atomic_percent": {"O": 66.67, "Si": 29.33, "Ti": 4.0}, "method": "One cell of this glass, which learned potentials quenched from the melt and DFT then relaxed. One cell's values scatter about the glass's. Springs kept the hot anions from pairing. So fast a quench leaves more disorder than a real glass has, and the composition may really crystallise or unmix. VASP then calculated the cells in r²SCAN+rVV10 at one k-point, without spin. A cell counts as relaxed if no force is over 0.15 eV/Å. A learned potential proposes how the ions follow a strain or a field, and directions in which it slides are pinned. That can leave one cell's modulus a fifth too high. The moduli are Voigt's averages, an upper bound. Neighbours are counted within 1.32 times the cation's usual distance to its three nearest anions, and their means are over the cations. The mean bond length averages each kind of bond's median. The formation energy is from the elements' crystals and molecules, whose runs had their own cutoff and k-meshes, with no correction. The electrons' responses are plain r²SCAN's. The spectrum is of independent electrons on a finer mesh, with the empty bands raised by HSE06's shift. Tauc's line is fitted where α is 30,000 to 100,000 per cm, and no gap is given where it ends well below the cells' lowest transitions. The index is at 633 nm, from ε∞ in a finite field, with that spectrum's dispersion.", "check_against_measurements": {"summary": "Against measurements on dense films and bulk glasses of oxides and oxynitrides, this method's mean error, and its root-mean-square error in a change, were: density 1% low and 5% (45 cases); Young's modulus 18% low and 21% (29 cases); index 1% high and 3% (34 cases); dielectric constant κ 3% low and 37% (76 cases); Tauc gap 13% low and 23% (31 cases, and 1 with no value). Over amorphous materials of all sorts, they were 1% high and 2% for 50 bond lengths, and 1% high and 13% for 53 coordination numbers. No formation energy or thermal conductivity was compared.", "properties": {"density": {"bar": "met", "least_change_taken_as_resolved": "12%"}, "Young's modulus": {"bar": "missed, with an error in a change of 21% (23% among films), against a bar of 11% and 64% for predicting no change", "least_change_taken_as_resolved": "26%"}, "refractive index": {"bar": "missed, with an error in a change of 4.1% among films, against a bar of 3.5% and 19% for predicting no change", "least_change_taken_as_resolved": "7%"}, "dielectric constant κ": {"bar": "missed, with an error in a change of 37% (45% among films), against a bar of 15% and 90% for predicting no change", "least_change_taken_as_resolved": "45%"}, "Tauc gap": {"bar": "missed, with an error in a change of 23%, against a bar of 9% and 39% for predicting no change", "least_change_taken_as_resolved": "26%"}, "mean bond length": {"bar": "missed, with an error in a change of 2.7% among films, against a bar of 2% and 22% for predicting no change", "least_change_taken_as_resolved": "4%"}, "mean coordination number": {"bar": "missed, with an error in a change of 13% (15% among films), against a bar of 10% and 69% for predicting no change", "least_change_taken_as_resolved": "17%"}}}, "atoms_in_the_cell": {"O": 66, "Si": 29, "Ti": 4}, "density_g_per_cm3": 2.466, "youngs_modulus_gpa": 73.855, "mean_coordination": 4.121, "mean_bond_length_angstrom": 1.651, "formation_energy_ev_per_atom": -3.004, "bulk_modulus_gpa": 45.898, "shear_modulus_gpa": 29.978, "failures": [], "structure_from_the_learned_potential": {"cubic_cell_side_angstrom": 11.195, "positions_angstrom": {"O": [[9.447, 9.688, 9.126], [4.227, 10.609, 4.041], [3.877, 10.634, 6.652], [10.638, 4.392, 6.674], [8.692, 0.763, 9.765], [8.775, 2.005, 2.96], [0.598, 8.597, 9.207], [11.126, 4.729, 1.185], [10.499, 9.156, 6.878], [1.773, 4.303, 5.161], [8.091, 5.58, 5.929], [5.878, 0.38, 2.14], [7.352, 4.232, 3.861], [6.939, 7.342, 9.389], [2.731, 10.11, 8.954], [4.941, 8.769, 8.188], [6.416, 9.379, 3.515], [7.908, 5.252, 0.187], [5.573, 5.082, 1.323], [2.628, 8.353, 7.008], [7.45, 6.927, 3.623], [8.037, 0.008, 7.31], [6.275, 3.882, 10.059], [8.672, 8.903, 4.848], [2.696, 6.744, 4.896], [1.788, 10.85, 5.068], [8.382, 4.957, 8.663], [2.954, 2.489, 9.679], [1.304, 10.462, 2.471], [5.105, 8.493, 10.763], [4.337, 9.419, 1.807], [7.332, 2.606, 7.964], [9.706, 7.104, 8.424], [8.74, 2.59, 5.44], [0.026, 9.079, 4.354], [6.008, 4.808, 7.64], [3.344, 4.999, 2.973], [10.266, 0.186, 1.321], [4.567, 3.787, 5.696], [5.707, 5.969, 5.196], [0.793, 10.612, 10.894], [0.865, 5.866, 3.296], [10.203, 2.435, 11.19], [2.496, 8.741, 11.162], [8.526, 8.806, 2.15], [9.9, 4.354, 3.663], [6.105, 1.629, 5.53], [10.682, 0.437, 3.886], [4.363, 2.006, 0.749], [1.775, 2.38, 0.772], [0.424, 1.481, 9.127], [3.915, 6.038, 7.094], [0.008, 2.506, 2.227], [3.729, 6.913, 1.249], [6.769, 2.819, 1.218], [10.262, 6.933, 5.7], [6.868, 10.007, 9.416], [9.821, 6.611, 2.334], [1.62, 3.364, 7.645], [3.324, 4.425, 0.348], [10.989, 8.745, 1.258], [9.239, 7.538, 11.074], [3.485, 1.6, 5.184], [1.368, 6.016, 7.105], [5.058, 2.579, 3.285], [0.757, 3.828, 10.224]], "Si": [[7.172, 5.685, 4.592], [1.418, 2.813, 9.158], [7.761, 8.51, 3.552], [5.051, 5.137, 6.418], [4.832, 2.432, 4.883], [3.566, 9.471, 7.706], [6.649, 4.244, 0.42], [7.004, 4.041, 8.618], [10.149, 8.515, 5.424], [3.928, 8.386, 0.655], [0.347, 3.244, 0.649], [5.976, 8.654, 9.429], [5.237, 10.257, 2.849], [5.542, 1.949, 1.864], [0.291, 10.251, 1.24], [3.982, 5.343, 1.5], [1.068, 4.471, 6.626], [10.389, 8.599, 8.397], [10.219, 1.341, 2.599], [1.678, 9.492, 10.001], [2.203, 5.44, 4.051], [9.627, 7.884, 1.397], [8.205, 10.715, 8.845], [8.702, 3.3, 3.968], [0.667, 10.517, 3.988], [10.715, 5.304, 2.624], [3.149, 2.825, 0.068], [2.641, 6.83, 6.516], [3.349, 0.01, 5.237]], "Ti": [[8.361, 6.399, 9.989], [7.618, 1.627, 6.504], [9.537, 5.781, 6.937], [10.391, 0.932, 10.368]]}}, "structure_relaxed_by_dft": {"cubic_cell_side_angstrom": 11.156, "positions_angstrom": {"O": [[9.484, 9.733, 9.109], [4.18, 10.615, 4.012], [3.866, 10.604, 6.623], [10.581, 4.336, 6.669], [8.585, 0.785, 9.746], [8.71, 2.014, 2.938], [0.62, 8.541, 9.233], [11.095, 4.715, 1.148], [10.535, 9.124, 6.88], [1.728, 4.264, 5.116], [8.074, 5.561, 5.916], [5.89, 0.348, 2.137], [7.295, 4.238, 3.85], [6.875, 7.24, 9.305], [2.717, 10.097, 8.919], [4.897, 8.713, 8.151], [6.406, 9.38, 3.616], [7.915, 5.221, 0.189], [5.563, 5.054, 1.313], [2.583, 8.325, 6.98], [7.459, 6.931, 3.617], [8.034, 11.145, 7.254], [6.264, 3.876, 10.012], [8.665, 8.88, 4.91], [2.688, 6.691, 4.891], [1.757, 10.844, 5.07], [8.376, 4.939, 8.625], [2.927, 2.39, 9.634], [1.299, 10.455, 2.463], [5.107, 8.442, 10.733], [4.382, 9.309, 1.856], [7.351, 2.578, 7.934], [9.665, 7.106, 8.422], [8.727, 2.601, 5.416], [0.042, 9.036, 4.333], [5.997, 4.756, 7.585], [3.329, 4.956, 2.953], [10.209, 0.2, 1.306], [4.54, 3.838, 5.604], [5.696, 6.025, 5.201], [0.802, 10.616, 10.853], [0.861, 5.863, 3.26], [10.145, 2.432, 11.133], [2.517, 8.768, 0.009], [8.522, 8.856, 2.211], [9.84, 4.373, 3.618], [6.085, 1.66, 5.502], [10.609, 0.432, 3.875], [4.355, 1.93, 0.726], [1.756, 2.328, 0.77], [0.375, 1.44, 9.062], [3.901, 6.025, 7.104], [11.146, 2.506, 2.222], [3.69, 6.849, 1.205], [6.757, 2.788, 1.197], [10.265, 6.891, 5.702], [6.873, 9.903, 9.351], [9.78, 6.615, 2.275], [1.623, 3.306, 7.595], [3.327, 4.346, 0.335], [10.944, 8.743, 1.216], [9.078, 7.621, 11.044], [3.459, 1.634, 5.189], [1.356, 5.954, 7.094], [5.027, 2.555, 3.245], [0.776, 3.784, 10.168]], "Si": [[7.149, 5.695, 4.586], [1.401, 2.744, 9.099], [7.757, 8.521, 3.607], [5.032, 5.148, 6.39], [4.807, 2.451, 4.848], [3.536, 9.438, 7.669], [6.645, 4.221, 0.416], [7.003, 4.018, 8.572], [10.156, 8.475, 5.436], [3.938, 8.335, 0.67], [0.343, 3.22, 0.631], [5.946, 8.578, 9.376], [5.235, 10.211, 2.879], [5.536, 1.907, 1.84], [0.291, 10.248, 1.229], [3.964, 5.289, 1.479], [1.049, 4.415, 6.592], [10.384, 8.585, 8.402], [10.154, 1.344, 2.59], [1.69, 9.481, 9.99], [2.185, 5.405, 4.022], [9.563, 7.92, 1.392], [8.176, 10.684, 8.803], [8.654, 3.314, 3.946], [0.653, 10.491, 3.979], [10.671, 5.31, 2.579], [3.136, 2.749, 0.056], [2.616, 6.793, 6.511], [3.32, 0.042, 5.226]], "Ti": [[8.327, 6.389, 9.959], [7.611, 1.617, 6.461], [9.512, 5.751, 6.936], [10.301, 0.921, 10.315]]}}, "run_times": ["melt and quench on the learned potential PET-MAD-S 1.6 (with VASP's single points, to correct its pressure), 6 runs (99 atoms): 4,666 to 8,478 s each on 4 vCPUs (AMD EPYC).", "r²SCAN+rVV10 relaxation in VASP, 6 runs (99 atoms): 265 to 2,709 s each on 16 vCPUs (AMD EPYC, Intel Xeon).", "r²SCAN response to a field in VASP, 4 runs (99 atoms): 759 to 1,898 s each on 16 vCPUs (AMD EPYC, Intel Xeon).", "r²SCAN response to a field in VASP (again, by damped steps, as the Born charges had missed their sum rule), 4 runs (99 atoms): 1,557 to 2,260 s each on 16 vCPUs (AMD EPYC, Intel Xeon).", "r²SCAN+rVV10 force constants in VASP, 4 runs (99 atoms): 568 to 784 s each on 16 vCPUs (AMD EPYC, Intel Xeon).", "r²SCAN+rVV10 elastic constants in VASP, 6 runs (99 atoms): 838 to 3,822 s each on 16 vCPUs (AMD EPYC, Intel Xeon).", "HSE06 levels in VASP, 4 runs (99 atoms): 162 to 326 s each on 16 vCPUs (AMD EPYC, Intel Xeon).", "r²SCAN optical spectrum in VASP, 4 runs (99 atoms): 366 to 592 s each on 16 vCPUs (AMD EPYC, Intel Xeon)."]}